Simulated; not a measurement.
{"formula": "Er2ZnS4", "space_group": "Pnma", "property": "refractive index and optical absorption", "method": {"name": "r²SCAN by independent particles, moved to HSE06's gap, without excitons, local fields, phonons or spin–orbit coupling", "program": "our DFT code"}, "notes": ["The 4f electrons of Er are held in the core, so every transition from or to them is missing, and the real crystal can absorb light below these onsets.", "The onsets share the error of HSE06's gap. In our tests on six semiconductors with 4f electrons in the core, HSE06's gap was narrower than the measured one, mostly an edge of absorption, by 0.35 eV on average and by up to 0.6.", "The remaining notes are on the crystal's structure and ground state.", "Er is calculated as trivalent, with its 4f electrons held in the core, so their moment and levels are left out. Its PAW file is pslibrary's, regenerated with an added f projector that was set by agreement with VASP.", "The gap in r²SCAN is usually too narrow, but the 4f levels that are left out, above all Pr's and Tb's, can really lie inside a wide gap, and make the real one narrower still."], "caution": "The crystal's structure or ground state is in some doubt; see the notes after the results.", "structure": {"cell": {"a": 13.372, "b": 7.791, "c": 6.27}, "sites": [["Er", "4a", 0, 0, 0], ["Er", "4c", 0.2343, 0.25, 0.4956], ["Zn", "4c", 0.4083, 0.25, 0.9117], ["S", "4c", 0.0701, 0.25, 0.7434], ["S", "4c", 0.4098, 0.25, 0.2751], ["S", "8d", 0.1681, 0.5132, 0.2443]], "relaxed_in": "r²SCAN", "starting_structure": "a calculated one from the Materials Project"}, "values": {"refractive_index_at_long_wavelengths": 2.32, "electronic_permittivity": 5.39, "refractive_index_at_589_nm": 2.43, "refractive_index_at_589_nm_by_polarisation": {"along a": 2.43, "along b": 2.44, "along c": 2.43}, "birefringence_at_long_wavelengths": 0.012, "birefringence_at_589_nm": 0.016, "abbe_number": 16, "onset_of_direct_absorption_at_1_per_μm_eV": 3.81, "onset_above_band_gap_eV": 0.46, "onset_of_direct_absorption_at_10_per_μm_eV": 4.25, "direct_absorption_at_589_nm_per_μm": 0, "efficiency_of_an_ideal_solar_cell_0.5_μm_thick_by_direct_absorption_percent": 0.6}, "ground_state": {"method": "r²SCAN", "program": "our DFT code", "energy_above_hull_meV_per_atom": 13, "magnetic_order_without_4f_moments": "none"}, "notes_on_the_results": {"notes": ["Every transition is moved up by 0.59 eV, which makes the least direct gap 3.35 eV, as in HSE06. That is also its band gap.", "The transition across r²SCAN's least direct gap, at Γ, is weak: its Kane energy 2|p|²/m is 0.23 eV, as a mean over polarisations (0.55 along a, 0.00 along b and 0.13 along c). That is summed over the 2 transitions within about 0.03 eV of the lowest. The first transition at that point whose mean Kane energy is 1 eV or more lies 0.93 eV higher.", "Direct absorption that is under 1 per μm, but can still matter in a thick piece, begins at the least direct gap of 3.35 eV.", "The polarisations' onsets lie close together: their spread, from where one reaches 1 per μm to where all do, is 0.04 eV.", "Up to 10 eV, the mean ε₂, smoothed, has peaks of 8.5 at 5.2 eV and 7.7 at 7.6 eV.", "The remaining notes are on the crystal's structure and ground state.", "Learned potentials relaxed some other structures of this formula and put them higher, and DFT didn't calculate them, so one may still be lower."], "on_the_method": {"known_error": "We have no test with 4f electrons held in the core, and in our tests on 54 other crystals with direct gaps over 1.2 eV, it missed the refractive index measured below the gap by 3% on average."}}, "run_times": {"this_property": ["Our DFT code, HSE06 single point with band energies (28 atoms, 18 k-points, bands at 5 k-points): 4.9 min on 32 vCPUs (AMD EPYC).", "Our DFT code, r²SCAN single point with independent-particle optics (28 atoms, 36 k-points, 161 empty bands): 11 min on 16 vCPUs (AMD EPYC).", "Our DFT code, r²SCAN single point with independent-particle optics (28 atoms, 36 k-points, 1 k-point for the optics, 94 empty bands): 69 s on 4 vCPUs (AMD EPYC).", "Together these used 5.6 vCPU-hours."]}}